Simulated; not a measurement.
{"step": "CH2CO* → CH2C* + O*", "face": "Ir(111)", "about": "Part of a network of reactions for the thermal atomic layer deposition of Ir on itself. The slab was cut from the crystal at rev-vdW-DF2's lattice (a = 3.859 Å), and is 11.1 Å thick, with its lowest 67% of atoms held. In rev-vdW-DF2's tests of this slab with Cl, CO and an adatom, a finer k-mesh than the energies' moved an energy of adsorption by up to 0.02 eV (1.0%), a wider cell (where the site was the same) by 0.05 eV (2.3%), and more held layers by 0.06 eV (2.9%), where the percentages are of those energies' mean size.", "method": "Plane-wave PAW DFT in our DFT code. rev-vdW-DF2 made the structures and vibrations, from starts that learned potentials proposed, and r²SCAN+rVV10, optB88-vdW and RPBE are single points on those structures. optB88-vdW is close kin to rev-vdW-DF2, so their agreement shows little, and RPBE has no dispersion, so it binds large fragments too weakly. A star marks what is adsorbed. Each fragment is alone in its cell on a clean face, where a film that grows is crowded and rough. Energies are electronic, with no zero-point energy unless they say so. The slab is Ir96, with its lowest 64 atoms held, in a cell of 1.03 nm² by 27.5 Å, with a dipole correction. Its k-mesh is 2×2 shifted for structures and 3×3 shifted for energies, which are extrapolated from a Gaussian smearing of 0.2 eV. Each energy had a search for lower electronic states. rev-vdW-DF2's also tested for a magnet, and the other methods have spin only where it found one. Wavenumbers are with the slab held still, so by the reduced mass the stretch of a bond to one of its atoms is too low, by up to about half where that atom is much the lighter. Reactants and products are each at their lowest found, and apart, from runs that aren't among those timed here. Free molecules and solids were relaxed in rev-vdW-DF2 too, in cells and meshes of their own, and each method has one cutoff for them and the slab. Atoms count as bonded within 1.22 times the sum of their covalent radii plus 0.1 Å, and hollows of different stacking aren't told apart.", "search": "The learned potential PET-MAD began 18 scans and 40 guesses with the bonds half made, and refined the lowest, which it also tried at 24 other places. DFT tried 2 of the lowest paths, and a lower one may exist. Moves between sites and conformers are taken to be faster than the step. One calculator jumped between all these structures, which is the likely cause of any warning on its trajectory's energy.", "known_errors": ["Against 15 barriers of small molecules on Ru, Rh, Ir and NiAl, derived from measurements (three are those of functionals that match molecular beams, one of them RPBE), the mean absolute error was 0.41 eV (46% of the mean size) in rev-vdW-DF2, 0.50 (55%) in r²SCAN+rVV10, 0.35 (39%) in optB88-vdW and 0.16 (18%) in RPBE. On average rev-vdW-DF2 put the 7 from the gas 0.56 eV (77%) too low, the 5 splittings on the surface 0.29 eV (31%) too low and the 3 recombinations 0.28 eV (22%) too high. In rev-vdW-DF2, 29 differences between them of over 0.2 eV (0.87 on average) were 58% off, and 86% had the right sign. So rev-vdW-DF2 missed our pass mark (0.2 eV and 25%, with differences under 50% off and 85% right in sign). RPBE met it. Trends between faces are barely tested. No measured case had a halogen, a precursor or a large ligand, or was on Mo or a silicide.", "A random 162 steps were searched again on PET-MAD alone, about three times as hard and from another seed. In rev-vdW-DF2 its top was over 0.1 eV lower (about 14% of a typical barrier) in 24, and that much higher in 11. Only 10 of the lower ones were converged saddles that lead to the products, and those were at most 0.5 eV lower.", "As a test of the program alone, VASP made r²SCAN+rVV10 single points on the same structures for 1099 steps of smaller fragments without spin. Its barriers differed from our DFT code's by a mean 0.004 eV (0.6% of their mean size), and by at most 0.03."], "outcome": "The top is a saddle that was converged on DFT's forces, with a negative curvature along its mode. DFT relaxations from its two sides gave the structures before and after it. Those could stop at 0.05 eV/Å, so either may be a shelf and no true minimum.", "top_above_the_reactants_eV": {"rev-vdW-DF2": 1.32, "r²SCAN+rVV10": 1.44, "optB88-vdW": 1.35, "RPBE": 1.4, "range": "0.12 eV, 9% of their mean size (0.12 eV without RPBE)"}, "top_above_the_free_molecule_eV": {"rev-vdW-DF2": -0.52, "r²SCAN+rVV10": -0.74, "optB88-vdW": -0.4, "RPBE": 0.53, "range": "1.27 eV, 232% of their mean size (0.34 eV without RPBE)", "signs": "differ, but only by RPBE's"}, "reaction_energy_eV": {"rev-vdW-DF2": -0.23, "r²SCAN+rVV10": -0.27, "optB88-vdW": -0.2, "RPBE": -0.15, "range": "0.12 eV, 56% of their mean size (0.07 eV without RPBE)", "signs": "agree"}, "rates": {"about": "By transition-state theory, at kT/h over the highest in free energy of the top and the two sides, with no tunnelling, diffusion or count of equivalent paths. Where two fragments meet, a constant is per site, and is to be multiplied by both coverages. The adsorbate's atoms vibrate harmonically on a rigid slab, with imaginary modes and those under 50 cm⁻¹ raised to that, which understates the entropy of what is loosely bound.", "°C": [200, 300, 400], "forward": {"rev-vdW-DF2_zero_point_change_to_the_top_eV": -0.06, "rev-vdW-DF2_prefactor_over_the_top_at_300_°C_per_s": "6.1e+12", "log10_rate_constant_per_s": {"rev-vdW-DF2": [-0.7, 1.7, 3.4], "r²SCAN+rVV10": [-2.0, 0.7, 2.5], "optB88-vdW": [-1.0, 1.5, 3.2], "RPBE": [-1.5, 1.1, 2.8], "range": [1.3, 1.0, 0.9], "range_without_RPBE": [1.3, 1.0, 0.9]}}, "backward": {"rev-vdW-DF2_zero_point_change_to_the_top_eV": -0.03, "rev-vdW-DF2_prefactor_over_the_top_at_300_°C_per_s": "8.3e+12", "log10_rate_constant_per_s": {"rev-vdW-DF2": [-3.3, -0.5, 1.6], "r²SCAN+rVV10": [-5.0, -1.9, 0.4], "optB88-vdW": [-3.3, -0.4, 1.6], "RPBE": [-3.2, -0.4, 1.6], "range": [1.8, 1.5, 1.2], "range_without_RPBE": [1.7, 1.5, 1.2]}}, "from_the_gas": {"about": "Of an ideal gas that is trapped at every collision, and then either leaves or takes this step, on 15 sites a nm².", "collisions_per_site_and_s_at_10_Pa": [12000.0, 11000.0, 10000.0], "log10_chance_per_collision": {"rev-vdW-DF2": [-0.4, -1.0, -1.5], "r²SCAN+rVV10": [0.0, 0.0, -0.2], "optB88-vdW": [-1.4, -2.0, -2.4], "RPBE": [-11.3, -10.2, -9.4], "range": [11.3, 10.2, 9.2], "range_without_RPBE": [1.4, 2.0, 2.2]}}}, "in_rev-vdW-DF2": {"apart": {"CH2CO*": "C to 1 Ir; C to 3 Ir; O to 1 Ir", "CH2C*": "C to 3 Ir; C to 1 Ir", "O*": "O to 3 Ir"}, "along_the_path": {"before": {"eV_against_the_top_on_the_structures_mesh": -1.27, "parting_C4–O5_Å": 1.3, "bonded": "C to 1 Ir; C to 2 Ir; O to 1 Ir"}, "top": {"eV_against_the_top_on_the_structures_mesh": 0.0, "parting_C4–O5_Å": 1.86, "bonded": "C to 1 Ir; C to 3 Ir; O to 2 Ir"}, "after": {"eV_against_the_top_on_the_structures_mesh": -1.23, "parting_C4–O5_Å": 2.89, "bonded": "C to 1 Ir; C to 3 Ir; O to 3 Ir"}}, "at_the_top": {"bonds_to_the_slab_Å": {"C1–Ir(s)": [2.21], "C4–Ir(s)": [1.96, 2.05, 2.3], "O5–Ir(s)": [2.06, 2.09]}, "own_bonds_Å": {"C1–H2": 1.09, "C1–H3": 1.09, "C1–C4": 1.43}, "bader_charge_e": -0.79, "bader_charges_e": {"C1": -0.07, "H2": 0.07, "H3": 0.07, "C4": -0.17, "O5": -0.69}, "work_function_eV": {"clean": 5.75, "with_it": 5.49}, "d_band_centre_of_the_bonded_atoms_when_clean_eV": -2.13, "largest_move_of_a_slab_atom_Å": 0.15, "wavenumbers_cm-1": "473i 220 244 292 381 455 476 539 711 929 985 1213 1399 3003 3082", "structure_Å": "C1 0.00 0.00 2.18; H2 0.95 0.17 2.70; H3 -0.89 0.31 2.74; C4 -0.11 -1.15 1.34; O5 0.67 -2.80 1.66; Ir(s) -0.03 0.81 0.12; Ir(s) -1.50 -1.61 0.03; Ir(s) 1.44 -1.65 0.10; Ir(s) -0.02 -3.97 0.11"}}, "notes": ["No barrier was sought between the gas and its adsorbed state."], "run_times": ["a search for a fragment's poses with the learned potential PET-MAD (101 atoms): 190 s on 16 vCPUs (AMD EPYC).", "a search for a step's saddles with the learned potential PET-MAD (101 atoms): 353 s on 16 vCPUs (AMD EPYC).", "rev-vdW-DF2 search for a saddle and its ends in our DFT code, with the learned potential PET-MAD choosing the steps (101 atoms): 757 s on 16 vCPUs (AMD EPYC).", "rev-vdW-DF2 relaxation of a slab in our DFT code (96 atoms): 58 s on 16 vCPUs (AMD EPYC).", "rev-vdW-DF2 single point on a slab in our DFT code, with a search for lower electronic states, 3 runs (96 to 101 atoms): 30 to 482 s each on 16 vCPUs (AMD EPYC).", "r²SCAN+rVV10 single point on a slab in our DFT code, with a search for lower electronic states, 2 runs (96 to 101 atoms): 202 to 206 s each on 16 vCPUs (AMD EPYC).", "optB88-vdW single point on a slab in our DFT code, with a search for lower electronic states, 2 runs (96 to 101 atoms): 52 to 75 s each on 16 vCPUs (AMD EPYC).", "RPBE single point on a slab in our DFT code, with a search for lower electronic states, 2 runs (96 to 101 atoms): 39 to 49 s each on 16 vCPUs (AMD EPYC).", "rev-vdW-DF2 force constants of an adsorbate by finite differences in our DFT code (101 atoms): 764 s on 16 vCPUs (AMD EPYC)."]}